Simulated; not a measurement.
{"formula": "CeWO4Cl", "space_group": "P2_1/c", "property": "the gap in a hybrid made for molecules, with unscreened exchange at long range", "method": {"name": "a long-range corrected hybrid, starting from the crystal as relaxed in r²SCAN+U (U = 1 eV on Ce and 3 eV on W)", "program": "dft", "settings": {"hybrid": "CAM-B3LYP"}, "run_in": "CAM-B3LYP", "as_run": ["The DFT code calculated the crystal as relaxed in r²SCAN+U, with no atom moved and in its magnetic order, in CAM-B3LYP, which has 19% exact exchange at short range and 65% at long range, with parameters fitted to molecules."], "in_general": "CAM-B3LYP (Yanai et al., 2004) and LC-ωPBE (Vydrov and Scuseria, 2006) lack a crystal's screening. Spin–orbit coupling and zero-point motion are left out. Allowing for those, in our tests CAM-B3LYP's gaps were 1 to 3 eV too wide in semiconductors and main-group oxides, and LC-ωPBE's 4 to 5, reaching 5 and 7 with partly filled d shells. CAM-B3LYP was within about 1 eV in alkali halides and alkaline-earth fluorides. The DFT code gives the levels and the moments. Our own scripts find the band edges, taking levels between the k-mesh's points from a like hybrid of shorter range."}, "notes": ["The DFT code calculated the crystal as relaxed in r²SCAN+U, with no atom moved and in its magnetic order, in CAM-B3LYP, which has 19% exact exchange at short range and 65% at long range, with parameters fitted to molecules."], "values": {"band_gap_by_CAM-B3LYP_in_eV": 6.29}, "structure": {"cell": {"a": 19.69, "b": 5.961, "c": 7.734, "beta": 101.31}, "sites": [["Ce", "4e", 0.1049, 0.193, 0.1787], ["Ce", "4e", 0.3951, 0.6947, 0.574], ["W", "4e", 0.1776, 0.7486, 0.4875], ["W", "4e", 0.3225, 0.248, 0.8104], ["O", "4e", 0.1333, 0.0188, 0.4734], ["O", "4e", 0.1353, 0.0138, 0.91], ["O", "4e", 0.1701, 0.6854, 0.7148], ["O", "4e", 0.2321, 0.2482, 0.241], ["O", "4e", 0.2679, 0.7419, 0.0091], ["O", "4e", 0.3295, 0.1851, 0.0449], ["O", "4e", 0.3652, 0.5136, 0.2759], ["O", "4e", 0.3667, 0.5186, 0.8398], ["Cl", "4e", 0.0103, 0.734, 0.6311], ["Cl", "4e", 0.4896, 0.234, 0.1206]], "relaxed_in": "r²SCAN+U (U = 1 eV on Ce and 3 eV on W)", "starting_structure": "a measured one from the Crystallography Open Database"}, "notes_on_the_results": {"notes": ["Band gap (CAM-B3LYP): 6.29 eV, direct, at the zone-boundary point k = (0.5, 0, 0). Both edges belong to the majority spin. The conduction bands are as low at Γ, to within 0.01 eV. r²SCAN+U's own gap is 1.39 eV, and direct. Here k is in the reciprocal axes of the conventional cell.", "Moments in CAM-B3LYP: Ce2 0.95 (0.95 before), Ce1 0.95 (0.95 before) μB, with a net moment of 0.50 μB per formula unit."]}, "run_times": {"this_calculation": ["CAM-B3LYP single point (56 atoms, 8 k-points, spin-polarised): 3.8 h on 32 vCPUs (AMD EPYC).", "The DFT code, double-range-separated hybrid single point with band energies (56 atoms, 8 k-points, bands at 4 k-points, spin-polarised): 73 min on 32 vCPUs (AMD EPYC).", "Together these used 160 vCPU-hours."]}}